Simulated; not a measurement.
{"defect": "interstitial O", "stack": "amorphous ZrO₂ between TiN(001) electrodes with 5.2 more O per nm²", "series": ["Interstitial O, in a stack of amorphous ZrO₂ between TiN(001) electrodes with 5.2 more O per nm², by its depth", "Interstitials in the middle of the oxide, in a stack of amorphous ZrO₂ between TiN(001) electrodes with 5.2 more O per nm², by the element", "Interstitial O in the middle of the oxide, for amorphous ZrO₂ between electrodes, by the electrode"], "model": "The clean cell has 298 atoms and an area of 116 Å², with sides of 10.8 and 10.8 Å. It repeats the electrode and the oxide with no vacuum, so it's a shorted capacitor with two interfaces, whose outer planes of metal are 19.7 Å apart. The electrode is 5 atomic planes of rock-salt TiN(001). It has r²SCAN's lattice. The oxide has 6 O atoms beyond its formula for each interface. So thin a glass lies partly in layers along the electrodes. The learned potential PET-MAD melted the oxide and cooled it over 19 ps to its bulk's density, with springs that kept the electrode whole and the layers from mixing. r²SCAN took the lowest of 3 such stacks, tried 28 local disturbances on it (none of the last round lowered it by over 0.06 eV), and relaxed its atoms and period. It is one model, and a real interface has many structures. A barrier comes from a straight line through the oxide's inner potentials, extended towards the metal, though in a glass they can bend. ", "method": "Plane-wave PAW DFT, with waves that fade out about a cutoff of 510 eV and end at 561, a shifted 2×2×1 k-mesh and 0.2 eV of Gaussian smearing, extrapolated to none. The meta-GGA r²SCAN and the screened hybrid HSE06 each relaxed all the atoms, and the meta-GGA LAK is a single point on r²SCAN's structures. Each functional's last run had a search for lower electronic states, and a free spin unless a note says otherwise. A hybrid gives the oxide the widest gap of these, and is the least suited to the metal. The learned potential PET-MAD relaxed 28 starts at this site. r²SCAN relaxed 3 of the resulting forms, and then the lowest with its ions moved as for a higher and a lower charge. HSE06 began from r²SCAN's lowest, from any near rival of another charge, and with those moves if a level lay near the Fermi level. Before r²SCAN's lowest form was chosen, another learned potential relaxed 64 distortions of the best so far, which gave no new form to try. The lattice is the clean stack's. Every formation energy includes r²SCAN's step to a 4×4×1 mesh, which is −0.13 eV. The oxide's band edges are its bulk's in the same functional, lined up by the potential at its inner atoms. A glass's lie in the tails of its bands. The cell is neutral, so any charge on the defect comes from the electrodes, whose Fermi level sets it. Every value is for this cell's 8.6 × 10¹³ defects per cm², with no correction to a lone defect. Inside the oxide that density favours smaller charges, lowers a positive defect's levels and raises a negative one's. No value has vibrations or temperature.", "known_errors": "Against 10 measured barriers for electrons, in stacks with stoichiometric interfaces, HSE06 was 1.34 eV off on average (42% of their size), mostly too low. That failed our check, as it did no better between like cases than predicting no change. Against 8 measured barriers for electrons, in stacks with oxidised interfaces, HSE06 was 0.80 eV off on average (25% of their size), mostly too low. That failed our check, as it did no better between like cases than predicting no change. A defect's shift of the barrier had the measured sign in 9 of 9 cases in HSE06, as a median over sites, though 7 of those medians were under 0.1 eV. No formation energy or size of a shift was checked. Where this model's barriers differ from a real gate's, a defect inside the oxide can take another charge there, and its energy differs by about its charge times that. In r²SCAN, doubling the cell's area (at one k-point) lowered the formation energies of charged defects inside the oxide by 0.07 to 0.21 eV in HfO₂ (four cases, averaging 3.5% of their mean size) and by 0.4 to 0.5 eV in SiO₂ (three, 23%). It moved two in amorphous Al₂O₃ by −0.1 and +0.7 eV, the second of which had rebuilt the small cell's glass, and two at an interface by up to 0.06 eV. A harder search, from other random starts, agreed within 0.02 eV in 22 of 23 sampled cases, and lowered one O vacancy in a glass by 1.4 eV (23%). Both used only PET-MAD. Further starts from another learned potential lowered 5 of 50 cases by over 0.1 eV, by a median of 0.4 eV (19%) and up to 4.8, and the method says whether this case had those. No search annealed, so a lower form can still be missed, above all in a glass.", "notes": ["In HSE06 and r²SCAN the bonding also changed over 5 Å from the defect (11 bonds), which is particular to this model, and the bands' shifts include that dipole. Atoms there moved by up to 2.2 Å, so in another cell the energy could differ by half an eV or more.", "By a continuum model that is good to about a factor of two, with a charge of −2 its periodic copies raise the formation energy by roughly 0.2 eV, against a lone defect's between the same electrodes.", "Only places within 3 to 4 Å of one void were tried, and in a glass a search from 1 Å away has ended half an eV apart."], "conventions": "A formation energy exchanges atoms with O₂ molecules. Edges and peaks count from the Fermi level, and the near atoms' places from the defect, with z rising through the oxide from interface 1 to 2. The barrier runs from the Fermi level to the oxide's conduction edge, and HSE06's is for its own relaxed stack. The bands' shift fades towards a far electrode because the two are shorted. A peak is one in the density of Kohn–Sham states on the oxide's atoms near the defect, between −5 and +2.8 eV, and isn't a charge transition level. An orbital of both spins that lay wholly on those atoms would count as two states. The defect's charge state counts from the clean site, and is inferred from the count of electrons, the spin and the electrode's gain of Bader electrons, where those agree. Other charge states are given if they were found within 0.7 eV in r²SCAN, or 0.35 in HSE06. The electrode's gain is a tenth to four fifths of the charge, since the oxide's polarisation offsets part of it, and its outer layer can take part.", "formation_energy_eV": {"HSE06": -2.03, "LAK": -2.36, "r²SCAN": -2.3}, "inferred_charge_state": {"HSE06": "−2", "LAK": "−2", "r²SCAN": "−2"}, "electron_barrier_of_the_clean_interface_eV": {"HSE06": 1.86, "LAK": 1.61, "r²SCAN": 1.62}, "agreement_of_the_functionals": {"formation_energy": "the same sign in all, with a spread of 0.33 eV, or 15% of its mean size"}, "relaxed_structure": {"HSE06": {"bonds_angstrom": {"O299": {"Zr171": 1.96, "Zr141": 2.05}}, "new_bonds_between_host_atoms_angstrom": {"Ti21–O276": 2.21, "Zr133–O161": 2.42, "Zr135–O222": 2.21, "Zr140–O268": 2.26, "O146–Zr238": 2.6, "Zr156–O160": 2.24, "O160–Zr272": 2.27, "Zr162–O198": 2.38, "O168–Zr187": 2.43, "Zr171–O196": 2.65, "O182–Zr220": 2.09, "Zr195–O222": 2.28, "Zr218–O280": 2.74}, "broken_bonds_angstrom": {"Zr140–O215": 3.19, "Zr141–O160": 4.48, "Zr156–O182": 3.12, "O165–Zr187": 3.0, "O169–Zr220": 3.06, "Zr171–O222": 4.67, "Zr195–O198": 2.92, "O222–Zr272": 3.7}, "largest_move_of_a_host_atom_angstrom": {"within 5 Å": 2.35, "beyond": 2.18}, "near_atoms_angstrom": {"O299": [0.0, 0.0, 0.0], "Zr171": [-1.47, -1.16, 0.58], "Zr141": [1.16, 1.55, 0.67], "O145": [0.33, 0.66, 2.5], "O215": [0.28, 2.46, -0.95], "O244": [-0.92, 0.45, -2.63], "O158": [2.5, 1.05, -0.96], "Zr247": [0.99, 1.17, -2.45], "O168": [-0.12, -2.23, 1.89], "O196": [0.07, -2.82, -0.8], "O160": [-2.99, 0.23, -0.41], "O265": [-2.35, -0.02, 2.11], "O235": [2.83, 0.17, 1.8], "Zr136": [1.36, -0.92, 3.15], "O285": [-2.55, -2.34, -0.85], "O253": [0.24, 3.25, 1.56], "Zr140": [-2.53, 1.53, -2.13]}}, "r²SCAN": {"bonds_angstrom": {"O299": {"Zr171": 1.97, "Zr141": 2.07, "Zr247": 2.79}}, "new_bonds_between_host_atoms_angstrom": {"Ti21–O276": 2.19, "Zr133–O161": 2.43, "Zr135–O222": 2.24, "O139–Zr233": 2.59, "Zr140–O268": 2.27, "Zr156–O160": 2.27, "O160–Zr272": 2.23, "O182–Zr220": 2.1, "Zr195–O222": 2.3, "Zr218–O280": 2.6, "Zr231–O279": 2.63}, "broken_bonds_angstrom": {"O137–Zr152": 2.94, "Zr140–O215": 3.09, "Zr141–O160": 4.47, "Zr156–O182": 3.06, "O165–Zr187": 2.92, "O169–Zr220": 3.02, "Zr171–O222": 4.67, "O209–Zr231": 3.09, "O222–Zr272": 3.65}, "largest_move_of_a_host_atom_angstrom": {"within 5 Å": 2.29, "beyond": 2.08}}}, "other_minima_without_the_electronic_search": {"r²SCAN": [{"eV_higher": 2.39, "bonded_to": "two Zr and one O"}]}, "electrons": {"HSE06": {"oxide_edges_nearest_the_defect_in_the_clean_stack_eV": {"valence": -3.14, "conduction": 1.92}, "those_edges_as_the_layer_of_defects_shifts_them_eV": {"valence": -2.6, "conduction": 2.47}, "peaks_that_it_adds_in_that_gap": "none found", "bader_electrons_gained_by_the_electrode": -0.7, "bader_charges": {"O299": -1.3, "Zr171": 2.74, "Zr141": 2.73}, "their_changes_from_the_clean_stack": {"Zr171": 0.02, "Zr141": 0.0}, "spin_on_the_near_atoms_muB": 0.0, "shift_of_the_oxide's_bands_eV_by_distance_from_that_interface": {"4 Å": 0.27, "7 Å": 0.42, "10 Å": 0.57, "13 Å": 0.49, "16 Å": 0.35}}, "LAK": {"oxide_edges_nearest_the_defect_in_the_clean_stack_eV": {"valence": -2.41, "conduction": 1.69}, "those_edges_as_the_layer_of_defects_shifts_them_eV": {"valence": -1.91, "conduction": 2.19}, "peaks_that_it_adds_in_that_gap": "none found", "bader_electrons_gained_by_the_electrode": -0.68, "bader_charges": {"O299": -1.29, "Zr171": 2.73, "Zr141": 2.72, "Zr247": 2.68}, "their_changes_from_the_clean_stack": {"Zr171": 0.03, "Zr141": 0.0, "Zr247": 0.01}, "spin_on_the_near_atoms_muB": 0.0, "shift_of_the_oxide's_bands_eV_by_distance_from_that_interface": {"4 Å": 0.24, "7 Å": 0.41, "10 Å": 0.51, "13 Å": 0.44, "16 Å": 0.31}}, "r²SCAN": {"oxide_edges_nearest_the_defect_in_the_clean_stack_eV": {"valence": -2.3, "conduction": 1.69}, "those_edges_as_the_layer_of_defects_shifts_them_eV": {"valence": -1.81, "conduction": 2.19}, "peaks_that_it_adds_in_that_gap": "none found", "bader_electrons_gained_by_the_electrode": -0.65, "bader_charges": {"O299": -1.28, "Zr171": 2.7, "Zr141": 2.68, "Zr247": 2.64}, "their_changes_from_the_clean_stack": {"Zr171": 0.03, "Zr141": 0.0, "Zr247": 0.01}, "spin_on_the_near_atoms_muB": 0.0, "shift_of_the_oxide's_bands_eV_by_distance_from_that_interface": {"4 Å": 0.23, "7 Å": 0.4, "10 Å": 0.52, "13 Å": 0.44, "16 Å": 0.31}}}, "run_times": ["search of the defect's forms with the learned potential PET-MAD (299 atoms): 374 s on 16 vCPUs (AMD EPYC).", "relaxation with r²SCAN (298 atoms): 122 s on 16 vCPUs (AMD EPYC).", "single point with r²SCAN, 4 runs (298 to 299 atoms): 236 to 2,702 s each on 32 vCPUs (AMD EPYC, AMD EPYC 9755, Intel Xeon).", "relaxation with r²SCAN, 5 runs (299 atoms): 704 to 955 s each on 32 vCPUs (AMD EPYC 9755, Intel Xeon).", "relaxations with a learned potential, and not DFT (299 atoms): 12 s on one shared H100.", "relaxation with r²SCAN (298 atoms): 28 s on one H100.", "single point with HSE06, 2 runs (298 atoms): 178 s each on one H200.", "relaxation with HSE06 (298 atoms): 37 s on one H200.", "relaxation with HSE06, 2 runs (298 to 299 atoms): 63 to 83 s each on one H100.", "single point with HSE06 (299 atoms): 210 s on one H100.", "single point with LAK, 2 runs (298 to 299 atoms): 547 to 1,680 s each on 32 vCPUs (AMD EPYC, AMD EPYC 9755)."]}